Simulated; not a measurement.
{"formula": "CaLaIrCu", "space_group": "Amm2", "property": "Bader charges", "method": {"name": "r²SCAN, with Bader's analysis of the density", "program": "our DFT code", "known_error": "In our tests on over 100 crystals, our DFT code's and VASP's mean charges of an element differed by 0.01 e in the median, and by about 0.3 e at most, in perchlorates, where our DFT code's match a calculation with all the electrons."}, "notes": ["A Bader charge is not an oxidation state: in a salt it's usually smaller, and in an alloy it also counts how the atoms share the space.", "Our own script averages the atoms' charges, and gives any maximum of the density on a bond between two like atoms of a non-metal or metalloid to those atoms.", "Electrons between the atoms, as in an electride, count as an atom's unless the density has a maximum there.", "The values leave out spin–orbit coupling."], "structure": {"cell": {"a": 4.123, "b": 4.085, "c": 11.168}, "sites": [["Ca", "2a", 0, 0, 0], ["La", "2b", 0.5, 0, 0.2795], ["Ir", "2a", 0, 0, 0.7135], ["Cu", "2b", 0.5, 0, 0.574]], "relaxed_in": "r²SCAN", "starting_structure": "a calculated one from the Open Quantum Materials Database"}, "values": {"mean_charges_e": {"Ca": 1.33, "La": 1.34, "Ir": -1.78, "Cu": -0.89}, "mean_basin_volumes_Å3": {"Ca": 14.8, "La": 23.6, "Ir": 31.2, "Cu": 24.5}}, "ground_state": {"method": "r²SCAN", "program": "our DFT code", "energy_above_hull_meV_per_atom": 4, "magnetic_order": "none"}, "run_times": {"this_property": ["Our DFT code, r²SCAN single point with Bader charges (4 atoms, 2,304 k-points): 60 s on 4 vCPUs (AMD EPYC)."]}}